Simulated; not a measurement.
{"formula": "Sc3Ni4Sn2", "space_group": "P-3m1", "property": "optical response and colour of a metal", "method": {"name": "r²SCAN", "program": "dft", "known_error": "In our tests on 21 metals, its reflectance near 633 nm missed the measured one by 4 percentage points in the median, but by 19 to 28 in copper, TiN and AuAl₂, and in an earlier test by 38 in VN."}, "notes": ["The spectrum is that of independent particles, without local fields or spin–orbit coupling. The free electrons' damping isn't calculated, but taken as 0.1 eV. The transitions between bands are smeared by 0.1 eV, and their lifetimes, which would smooth peaks and dips, are left out.", "A reflectance is a flat surface's at normal incidence, and the colour is that of its mirror reflection in daylight. They and ε are means over polarisations. The film is free-standing and has that mean ε, and the sunlight is AM1.5G. The sphere is far smaller than the wavelength, and a value for a range is a mean over photon energy. The dip is the lowest clear local minimum from 390 to 750 nm, and its place is only rough.", "The lowest plasmon is taken as the first energy at which ε₁ rises through zero with an ε₂ under 2, or under 5 if that zero is sharp. The strongest peak of energy loss can lie far higher. Over 8 eV ε₁ often grazes zero, so the plasmon can be many eV wide, and another zero could have counted. Its energy hasn't been tested against measurement."], "values": {"unscreened_plasma_energy_of_free_electrons_eV": 2.42, "least_unscreened_plasma_energy_over_polarisations_eV": 2.14, "polarisation_of_plasmon_and_onset": "across c", "lowest_plasmon_eV": 14.52, "interband_onset_eV": null, "reflectance_percent": {"450 nm": 45, "550 nm": 42, "633 nm": 48, "650 nm": 49}, "permittivity_at_633_nm": {"ε1": 3.1, "ε2": 16}, "dip_in_reflectance": {"wavelength_nm": 540, "reflectance_percent": 42}, "interband_ε2": {"0.5 eV": 45, "0.75 eV": 37, "1 eV": 26, "1.25 eV": 30, "1.5 eV": 23, "2 eV": 16, "3 eV": 15, "5 eV": 10}, "colour_CIELAB": {"L*": 72, "a*": 4, "b*": -1, "C*": 4}, "sunlight_absorbed_by_an_opaque_piece_percent": 49, "daylight_through_a_10_nm_film_percent": 31, "width_of_hyperbolic_range_eV": 0.0, "absorption_of_a_small_sphere_in_water_um2_per_um3": {"400 to 700 nm": 13, "700 to 1350 nm": 5.5}, "mean_interband_ε2_from_800_to_2500_nm": 32}, "structure": {"cell": {"a": 4.411, "c": 8.402}, "sites": [["Sc", "1a", 0, 0, 0], ["Sc", "2d", "1/3", "2/3", 0.4115], ["Ni", "2c", 0, 0, 0.3458], ["Ni", "2d", "1/3", "2/3", 0.0933], ["Sn", "2d", "1/3", "2/3", 0.7836]], "relaxed_in": "r²SCAN", "starting_structure": "a calculated one from the Alexandria database"}, "ground_state": {"method": "r²SCAN", "program": "dft", "energy_above_hull_meV_per_atom": 84, "magnetic_order": "none"}, "notes_on_the_results": {"notes": ["The free electrons' plasma energy is 2.42 eV (2.5 across c and 2.1 along c). The plasmon is given for light polarised across c, where the crystal conducts best. That polarisation's ε₁ first rises through zero at 0.60 eV, but with an ε₂ of 41 that is too damped to count as a plasmon. The lowest zero that is sharp, or has little loss, is the plasmon at 14.52 eV.", "For light polarised across c, the ε₂ of the transitions between bands is already over 1 at 0.3 eV, the lowest energy that is looked at, so no onset is given. A clear window, in which it stays under 1 just above the plasmon, is looked for only where the plasmon lies under 5 eV.", "At 633 nm, by axis, ε is 4.7 + 18i across c and −0.14 + 12i along c. Depending on the polarisation, it reflects 48% across c and 46% along c, a contrast of 2 points.", "The absorption of a small sphere of it in water has no strong, clear peak between 0.5 and 5 eV, but rises to 51 μm² per μm³ by 5 eV. The sphere's plasmon needs ε₁ near −3.5 and a small ε₂.", "From 1.47 eV to 1.96 eV, ε₁ is negative for one polarisation and positive for another, and that is the widest of several such stretches. But to count as hyperbolic it has to be larger in size than ε₂ in both, and no such range is 0.05 eV wide. Within that stretch it comes nearest at 1.64 eV, where ε is 3.6 + 18i across c and −3.7 + 21i along c."]}, "run_times": {"this_property": ["r²SCAN single point with independent-particle optics (9 atoms, 500 k-points, 146 bands, k·p interpolation between the k-points): 91 s on 4 vCPUs (AMD EPYC)."]}}